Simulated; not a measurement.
{"formula": "LiSr2PuSe4", "space_group": "P2/m", "property": "band gap", "method": {"name": "HSE06, without phonons or spin–orbit coupling", "program": "dft", "known_error": "We have no test on such magnets, and in our tests on four magnetic dioxides of actinides HSE06 missed the measured gap by 0.3 eV on average."}, "notes": ["Whether the gap is direct is judged in the zone of the magnetic cell, which is twice as large as the crystal's primitive cell and folds its bands.", "Spin–orbit coupling, which is left out, splits a partly filled f shell, and may change this gap markedly.", "The remaining notes are on the crystal's structure and ground state.", "A partly filled 5f shell has several states in r²SCAN, and a calculation can end in one that is up to 0.1 eV per atom above the lowest, with another gap and another ranking of the magnetic orders.", "r²SCAN puts the filled 5f levels of plutonium too high and the empty ones too low, so the real gap may be much wider than r²SCAN's.", "r²SCAN+rVV10 can choose the wrong magnetic order, or give one to a crystal that really has none."], "caution": "The crystal's structure or ground state is in some doubt; see the notes after the results.", "structure": {"cell": {"a": 7.318, "b": 4.31, "c": 7.351, "beta": 109.02}, "sites": [["Li", "1a", 0, 0, 0], ["Sr", "1f", 0, 0.5, 0.5], ["Sr", "1g", 0.5, 0, 0.5], ["Pu", "1e", 0.5, 0.5, 0], ["Se", "2m", 0.2547, 0, 0.7693], ["Se", "2n", 0.2479, 0.5, 0.2337]], "relaxed_in": "r²SCAN+rVV10", "starting_structure": "a calculated one from the Alexandria database"}, "values": {"band_gap_eV": 1.88, "gap_type": "direct", "least_direct_gap_eV": 1.88, "band_gap_with_spin_orbit_eV": null}, "ground_state": {"method": "r²SCAN+rVV10", "program": "dft", "energy_above_hull_meV_per_atom": 54, "band_gap_eV": 0.74, "band_gap_with_spin_orbit_eV": 0.65, "magnetic_order": "antiferromagnetic", "kind_of_order_is_decided_in_this_method": false}, "notes_on_the_results": {"notes": ["HSE06 with spin–orbit coupling isn't set up here for magnets. The change that the coupling makes in r²SCAN+rVV10 would leave a gap of 1.79 eV, but what it does to this partly filled shell there needn't hold in HSE06.", "The remaining notes are on the crystal's structure and ground state.", "The ground state's moments on plutonium are the spins alone, without the orbital moments that spin–orbit coupling brings. The real moments on plutonium, and their order, may be quite different, or they may vanish.", "The magnetic order is undecided, since the lowest states are too close to rank with confidence."]}, "run_times": {"this_property": ["HSE06 single point with band energies, 2 runs (16 atoms, 18 k-points, bands at 6 k-points, spin-polarised): 17 to 33 min each on 16 vCPUs (Intel Xeon).", "PBEsol+U single point, 2 runs (16 atoms, 6 k-points, spin-polarised): 20 to 21 s each on 4 vCPUs (Intel Xeon).", "PBEsol+U search for the lowest filling of the orbitals (16 atoms, 6 k-points, spin-polarised, light settings): 3.7 min on 4 vCPUs (Intel Xeon).", "Together these used 14 vCPU-hours."]}}